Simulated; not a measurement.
{"formula": "Cs2KMg2H7", "space_group": "I4/mmm", "property": "refractive index and optical absorption", "method": {"name": "r²SCAN by independent particles, moved to HSE06's gap, without excitons, local fields, phonons or spin–orbit coupling", "program": "dft", "known_error": "In our tests on 54 crystals with direct gaps over 1.2 eV, it missed the refractive index measured below the gap by 3% on average, while Abbe numbers were about a quarter too high, and absorption near the edge was often only half the measured."}, "notes": ["Coordinates of k are in the reciprocal axes of the conventional cell.", "The remaining notes are on the crystal's structure and ground state.", "The gap in r²SCAN is typically 20 to 30% too narrow, by our tests."], "values": {"refractive_index_at_long_wavelengths": 1.82, "electronic_permittivity": 3.31, "refractive_index_at_589_nm": 1.87, "refractive_index_at_589_nm_by_polarisation": {"across c": 1.88, "along c": 1.86}, "birefringence_at_long_wavelengths": 0.017, "birefringence_at_589_nm": 0.018, "abbe_number": 22, "onset_of_direct_absorption_at_1_per_μm_eV": 4.27, "onset_above_band_gap_eV": 0.05, "onset_of_direct_absorption_at_10_per_μm_eV": 5.07, "direct_absorption_at_589_nm_per_μm": 0, "efficiency_of_an_ideal_solar_cell_0.5_μm_thick_by_direct_absorption_percent": 0.0}, "structure": {"cell": {"a": 4.169, "c": 22.845}, "sites": [["Cs", "4e", 0, 0, 0.1828], ["K", "2a", 0, 0, 0], ["Mg", "4e", 0, 0, 0.4147], ["H", "2b", 0, 0, 0.5], ["H", "4e", 0, 0, 0.3296], ["H", "8g", 0, 0.5, 0.0853]], "relaxed_in": "r²SCAN", "starting_structure": "a calculated one from the Alexandria database"}, "ground_state": {"method": "r²SCAN", "program": "dft", "energy_above_hull_meV_per_atom": 15, "magnetic_order": "none"}, "notes_on_the_results": {"notes": ["Every transition is moved up by 0.48 eV, which makes the least direct gap 4.26 eV, as in HSE06. The band gap in HSE06 is 4.22 eV, and without phonons nothing is absorbed between the two.", "The transition across r²SCAN's least direct gap, at the zone-boundary point k = (0.5, 0, 0.5), is weak: its Kane energy 2|p|²/m is 0.69 eV, as a mean over polarisations (0.48 across c and 1.1 along c). The first transition at that point whose mean Kane energy is 1 eV or more lies 0.59 eV higher.", "The polarisations' onsets lie close together: their spread, from where one reaches 1 per μm to where all do, is 0.01 eV.", "Up to 11 eV, the mean ε₂, smoothed by 0.1 eV, has a peak of 7.2 at 6.6 eV.", "The onsets share the error of HSE06's gap. In our tests on crystals other than halides to which it gave 4 to 6 eV, HSE06 missed 14 measured band gaps by 0.4 eV on average, nearly always too narrow, and 28 edges of absorption by as much, either way."]}, "run_times": {"this_property": ["HSE06 single point with band energies (12 atoms, 25 k-points, bands at 7 k-points): 7 s on 16 vCPUs (Intel Xeon).", "r²SCAN single point with independent-particle optics (12 atoms, 100 k-points, 50-point k-mesh for the optics, 68 bands, k·p interpolation between the k-points): 18 s on 4 vCPUs (Intel Xeon).", "r²SCAN single point with independent-particle optics (12 atoms, 100 k-points, 1 k-point for the optics, 23 empty bands): 7 s on 4 vCPUs (Intel Xeon).", "Together these used 3.5 vCPU-minutes."]}}